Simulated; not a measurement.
{"formula": "MgBeS2", "space_group": "Cm", "property": "Seebeck coefficient against doping and temperature", "of": {"carriers": "holes"}, "method": {"name": "Boltzmann equation at a constant relaxation time, on HSE06's bands with spin–orbit coupling, as our own script fitted them to its levels and r²SCAN's", "program": "The DFT code and BoltzTraP2 26.3.1", "known_error": "In our only tests with gaps over 1 eV in r²SCAN, on three oxides and TiCoSb, whose gaps reach 2.2 eV, it fell short of all 14 measured coefficients, typically by a third."}, "notes": ["BoltzTraP2 interpolated the bands from 564 k-points that symmetry leaves distinct, and misses further points near the edges by about 1 meV.", "Each mass is that of one parabolic band with as many holes and the same conductivity or Seebeck coefficient.", "While one sign of carrier conducts, the coefficient depends on how the relaxation time changes with energy, and not on its length. The second set of values has scattering in proportion to the density of states, which in doped crystals missed measurements by more, nearly always falling short, and sometimes had the wrong sign.", "Doping only moves the Fermi level in the static crystal's bands, which is crude at 10²¹ per cm³. Phonon drag and polarons are left out, and whether the crystal can be so doped or so heated isn't calculated.", "The remaining notes are on the crystal's structure and ground state.", "The gap in r²SCAN is typically 20 to 30% too narrow, by our tests."], "caution": "Some of these results are doubtful; see the notes after them.", "values": {"net_doping_per_cm3": [1e+18, 1e+19, 1e+20, 1e+21], "seebeck_coefficient_microvolt_per_K": {"300 K": [555, 359, 176, 62], "600 K": [665, 467, 275, 121], "900 K": [737, 539, 344, 173]}, "seebeck_coefficient_with_scattering_by_density_of_states_microvolt_per_K": {"300 K": [488, 292, 115, 9], "600 K": [586, 388, 197, 47], "900 K": [650, 452, 258, 91]}, "seebeck_coefficient_by_axis_microvolt_per_K": {"best conducting": {"300 K": [554, 357, 175, 59], "600 K": [660, 462, 269, 111], "900 K": [726, 528, 333, 160]}, "second": {"300 K": [557, 361, 179, 58], "600 K": [664, 467, 274, 118], "900 K": [734, 536, 341, 172]}, "third": {"300 K": [581, 384, 204, 119], "600 K": [756, 558, 368, 217], "900 K": [847, 649, 452, 263]}}, "conductivity_over_relaxation_time_1e18_per_ohm_m_s": {"300 K": [0.032, 0.32, 3.0, 20], "600 K": [0.024, 0.24, 2.3, 18], "900 K": [0.02, 0.2, 1.9, 16]}, "conductivity_over_relaxation_time_by_axis_1e18_per_ohm_m_s": {"best conducting": {"300 K": [0.077, 0.77, 7.1, 47], "600 K": [0.057, 0.57, 5.5, 41], "900 K": [0.044, 0.44, 4.3, 35]}, "second": {"300 K": [0.016, 0.16, 1.5, 11], "600 K": [0.012, 0.12, 1.2, 9.2], "900 K": [0.0098, 0.098, 0.96, 8.2]}, "third": {"300 K": [0.003, 0.03, 0.3, 3.1], "600 K": [0.0035, 0.035, 0.35, 4.2], "900 K": [0.0046, 0.046, 0.46, 5.3]}}, "fermi_level_below_the_valence_band_top_eV": {"300 K": [-0.1, -0.04, 0.03, 0.16], "600 K": [-0.27, -0.15, -0.03, 0.14], "900 K": [-0.47, -0.29, -0.11, 0.1]}, "conductivity_mass_in_electron_masses": {"300 K": [0.88, 0.88, 0.95, 1.4], "600 K": [1.2, 1.2, 1.2, 1.6], "900 K": [1.4, 1.4, 1.5, 1.7]}, "seebeck_mass_in_electron_masses": {"300 K": [1.6, 1.6, 1.7, 2.1], "600 K": [1.9, 1.9, 1.9, 2.3], "900 K": [2.2, 2.2, 2.2, 2.5]}, "highest_power_factor_over_relaxation_time_1e10_W_per_m_K2_s": {"300 K": 9.6, "600 K": 26, "900 K": 49}, "doping_at_that_power_factor_per_cm3": {"300 K": 2e+20, "600 K": 8e+20, "900 K": 1e+21}, "seebeck_coefficient_at_that_power_factor_microvolt_per_K": {"300 K": 136, "600 K": 135, "900 K": 173}, "gap_of_these_bands_eV": 4.29}, "structure": {"cell": {"a": 12.232, "b": 3.672, "c": 6.567, "beta": 99.01}, "sites": [["Mg", "2a", 0, 0, 0], ["Mg", "2a", 0.2405, 0, 0.7218], ["Be", "2a", 0.4886, 0, 0.478], ["Be", "2a", 0.7478, 0, 0.2447], ["S", "2a", 0.2009, 0, 0.0758], ["S", "2a", 0.4408, 0, 0.772], ["S", "2a", 0.6644, 0, 0.5063], ["S", "2a", 0.9237, 0, 0.3229]], "relaxed_in": "r²SCAN", "starting_structure": "a calculated one from the Alexandria database"}, "ground_state": {"method": "r²SCAN", "program": "dft", "energy_above_hull_meV_per_atom": 82, "magnetic_order": "none"}, "notes_on_the_results": {"notes": ["The bands are r²SCAN's, corrected by a fit to HSE06's own levels at 61 k-points. Near the edges the fit misses a point that is left out of it by about 2 meV, on average.", "The bands have a gap of 4.29 eV, against a gap of 3.77 eV in r²SCAN with spin–orbit coupling.", "Within 0.3 eV of their top, the valence bands have maxima at Γ (one valley), at Γ (one valley, 0.16 eV lower), at the zone-boundary point k = (1, 0, 0) (one valley, 0.26 eV lower) and at Γ (one valley, 0.27 eV lower). Here k is in the reciprocal axes of the conventional cell. Valleys with a barrier of under 15 meV between them count as one.", "The values without an axis are for grains of all orientations side by side. In so low a symmetry the axes are the conductivity's principal ones, which are found anew at each doping and temperature. It can conduct under 5% as well along the third as it does at best, so the coefficient there is of little use.", "The highest power factor is sought among the dopings of 10¹⁷ to 10²¹ per cm³ that give the coefficient the carriers' own sign, and leave the Fermi level within 0.5 eV of the gap. At 900 K it is still rising at one of those limits."]}, "run_times": {"this_property": ["r²SCAN+SOC single point with band energies, 6 runs (8 atoms, 72 k-points): from 6 s (bands at 13 k-points) to 36 s (bands at 134 k-points) on 16 vCPUs, summing to 1.9 min.", "Gaussian-process model of a hybrid's correction to the bands, 3 runs: 4 to 7 s each on 4 vCPUs (Intel Xeon), summing to 16 s.", "HSE06+SOC single point with band energies, 2 runs (8 atoms, 36 k-points, light settings): 54 s (bands at 20 k-points) and 66 s (bands at 28 k-points) on 16 vCPUs.", "BoltzTraP2, band interpolation and Boltzmann transport (8 atoms, 16 bands, 564 irreducible k-points): 11 s on 4 vCPUs (Intel Xeon).", "BoltzTraP2, band interpolation and search for valleys (8 atoms, 16 bands, 564 irreducible k-points): 7 s on 4 vCPUs (Intel Xeon).", "Together these used 64 vCPU-minutes."]}}